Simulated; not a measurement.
{"formula": "Ba3Pd2Ga9", "space_group": "Immm", "property": "relaxed structure and formation energy", "method": {"name": "r²SCAN", "program": "dft", "known_error": "On alloys and other crystals with few anions or none in our tests, it missed measured formation enthalpies by 0.05 eV per atom and volumes by 1.5% on average. Its competing phases and elements may have used any of our builds. Put on one zero, their energies agreed within 0.13 meV per atom in nine of ten, but about one magnetic run in fifty ended in another state."}, "notes": ["A learned potential took the relaxation's first steps, and DFT finished it. No distortion of lower symmetry was looked for, except any that an order of spins or orbitals brings, so the crystal may be unstable against one.", "The hull is built from a list of measured and predicted phases of these elements, in the same method. Most of those were relaxed by a learned potential and then loosely by DFT, which in a few left the potential's cell as it was.", "In our tests the cohesive energies of 22 transition metals missed by 0.4 eV per atom on average, and a compound carries its elements' errors in proportion.", "The states at the Fermi level are averaged over about 0.1 eV.", "A label such as Ba1 counts that element's sites, in the structure's order.", "The formation energy is relative to bcc Ba, fcc Pd (ferromagnetic in r²SCAN, unlike the real metal; the moments lower that metal by about 10 meV per Pd atom) and α-Ga.", "Our list of phases has no other structure of this formula, so none was compared."], "values": {"formation_energy_eV_per_atom": -0.524, "energy_above_hull_meV_per_atom": 74, "cohesive_energy_eV_per_atom": 3.37, "band_gap_eV": 0.0, "states_at_fermi_level_per_eV_per_atom": 0.38, "unenhanced_sommerfeld_coefficient_mJ_per_K2_per_mol_of_atoms": 0.89, "density_g_per_cm3": 6.49, "volume_Å3_per_atom": 22.88, "magnetic_order": "none", "dimensions_of_bonding": 3, "is_polar": false, "nearest_neighbours_Å": {"Pd–Ga": 2.53, "Ga–Ga": 2.67, "Ba–Ga": 3.37}, "neighbours": {"Ba1": "12 Ga (4 at 3.70 and 8 at 3.77 Å), 4 Ba (2 at 3.78 and 2 at 4.38 Å) and 4 Pd at 3.90 Å", "Ba2": "12 Ga at 3.37 to 3.71 Å, 2 Pd at 3.61 Å and 1 Ba at 3.78 Å", "Pd": "8 Ga (2 at 2.53, 4 at 2.62 and 2 at 3.35 Å) and 4 Ba (2 at 3.61 and 2 at 3.90 Å)", "Ga1": "4 Ga at 2.75 Å, 4 Pd at 3.35 Å and 4 Ba at 3.37 Å", "Ga2": "2 Pd at 2.62 Å, 5 Ga at 2.67 to 2.85 Å and 3 Ba (2 at 3.41 and 1 at 3.70 Å)", "Ga3": "1 Pd at 2.53 Å, 5 Ga (1 at 2.67, 2 at 2.70 and 2 at 3.28 Å) and 5 Ba (2 at 3.38, 1 at 3.71 and 2 at 3.77 Å)"}, "lowest_mixture_of_other_formulas": [{"formula": "BaGa4", "space_group": "I4/mmm", "share_of_atoms": 0.536, "formation_energy_eV_per_atom": -0.509, "structure_is_from": "the Materials Project"}, {"formula": "BaPd2Ga2", "space_group": "P2_1/c", "share_of_atoms": 0.357, "formation_energy_eV_per_atom": -0.739, "structure_is_by_analogy": true}, {"formula": "BaGa2", "space_group": "P6/mmm", "share_of_atoms": 0.107, "formation_energy_eV_per_atom": -0.577, "structure_is_from": "the Materials Project"}], "energy_above_that_mixture_meV_per_atom": 74}, "structure": {"cell": {"a": 4.379, "b": 11.536, "c": 12.682}, "sites": [["Ba", "2a", 0, 0, 0], ["Ba", "4i", 0, 0, 0.298], ["Pd", "4h", 0, 0.2203, 0.5], ["Ga", "2d", 0.5, 0, 0.5], ["Ga", "8l", 0, 0.2959, 0.1125], ["Ga", "8l", 0, 0.3203, 0.3221]], "relaxed_in": "r²SCAN", "before_relaxation": {"source": "a calculated one from the Alexandria database", "space_group": "Immm", "cell": {"a": 4.449, "b": 11.494, "c": 12.88}, "sites": [["Ba", "2a", 0, 0, 0], ["Ba", "4i", 0, 0, 0.3037], ["Pd", "4h", 0, 0.2235, 0.5], ["Ga", "2d", 0.5, 0, 0.5], ["Ga", "8l", 0, 0.2923, 0.1124], ["Ga", "8l", 0, 0.3268, 0.3226]]}}, "notes_on_the_results": {"notes": ["No moments survive from a start with parallel spins."]}, "run_times": {"relaxation_and_ground_state": ["The learned potential PET-MAD, first guess at the structure, which DFT may not use (14 atoms): 19 s on 4 vCPUs (AMD EPYC).", "r²SCAN single point, 3 runs (14 atoms): from 18 s (96 k-points, light settings) to 32 s (96 k-points, spin-polarised, light settings) on 4 vCPUs (Intel Xeon), summing to 71 s.", "r²SCAN single point (14 atoms, 288 k-points): 10 s on 16 vCPUs (AMD EPYC).", "r²SCAN relaxation, 2 runs (14 atoms, 5 steps): 9 s (135 k-points) and 32 s (288 k-points) on 16 vCPUs.", "r²SCAN single point with band energies (14 atoms, 135 k-points, bands at 126 k-points): 15 s on 16 vCPUs (AMD EPYC).", "Together these used 24 vCPU-minutes."]}}